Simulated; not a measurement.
{"formula": "Y2AlGe", "space_group": "Amm2", "property": "magnetic moments under pressure", "method": {"name": "r²SCAN, from cells of slightly less and more volume with the shape and atoms relaxed, at 0 K", "program": "dft", "known_error": "In our tests of r²SCAN on three strongly magnetic metals, the net moment's fall with pressure was within 12% of the measured one in two of them, but three times too small in YFe₂, and in 29 crystals whose d ln m/d ln V was 1 or more, another meta-GGA found no magnetic order in half, and typically differed by a factor of two in the rest."}, "caution": "The crystal's structure or ground state is in some doubt; see the notes after the results.", "structure": {"cell": {"a": 4.011, "b": 4.344, "c": 10.932}, "sites": [["Y", "2a", 0, 0, 0], ["Y", "2b", 0.5, 0, 0.2834], ["Al", "2a", 0, 0, 0.7142], ["Ge", "2b", 0.5, 0, 0.5652]], "relaxed_in": "r²SCAN", "starting_structure": "a calculated one, made by putting other elements into a structure from the Materials Project or the Crystallography Open Database and relaxing it with the learned potential PET-OMat"}, "values": {"log_moment_slope_with_log_volume": -0.4, "hydrostatic_bulk_modulus_GPa": 76.3}, "ground_state": {"method": "r²SCAN", "program": "dft", "energy_above_hull_meV_per_atom": 19, "magnetic_order": "antiferromagnetic"}, "notes_on_the_results": {"notes": ["With 2% less and more volume (steps of 0.02 in ln V), and the shape and atoms relaxed, in the same magnetic order, the pressure changes by +1.59 and −1.46 GPa, which is a bulk modulus of 76.3 GPa. Each 1% of volume changes a by 0.30%, b by 0.38% and c by 0.31%.", "The integral of the spin density's size, which is 0.17 μB per atom, changes by +0.86% when squeezed and by −0.75% when stretched, so d ln m/d ln V is −0.40.", "The remaining notes are on the crystal's structure and ground state.", "Only some starts reach its moments, and DFT often gives such a metal moments that the real one lacks, so this one's may not be real."]}, "run_times": {"this_property": ["r²SCAN relaxation in a fixed cell, 6 runs (8 atoms, 432 k-points, spin-polarised): from 26 s (2 steps) to 52 s (3 steps) on 16 vCPUs (Intel Xeon), summing to 3.6 min."]}}